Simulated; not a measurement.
{"film": "amorphous In–Ga–Zn oxide (In:Ga:Zn = 4:1:1)", "defect": "two H in an oxygen vacancy", "method": "Plane-wave PAW DFT in VASP 6.6.1, with the potentials In_d, Ga_d_GW, Zn, O and H, at 450 eV, in a periodic amorphous cell of about 72 metal atoms, made self-consistent at the one k-point (¼, ¼, ¼). Each run begins with a rough one in PBEsol, which in a charged cell gives a BRMIX warning, as it starts from neutral atoms. Every run is a single point at a structure that r²SCAN relaxed in our DFT code, in a cell that a learned potential had quenched. A defect's structure is a minimum from a search about one site. It needn't be the lowest there, nor its charge the stable one. The cell has one defect for about 100 O, and a uniform background cancels any charge. Its O are matched to the perfect film's by the least movement, which also names any vacant site, and a distance from the defect is from the nearest of that site and its H. r²SCAN and LAK are meta-GGAs, and HSE06 is a screened hybrid. A shift is a core electron's binding energy, as XPS sees it, less its element's mean in the perfect cell. An initial-state shift has no hole, and is that of the depth of r²SCAN's 1s level, for the metals too. A shift with the hole comes from the cost in total energy of taking an electron from one atom's O 1s, In 3d, Ga 2p or Zn 2p shell and out of the cell, while the valence electrons relax, without spin, and the atoms and the other core electrons are held. That cost less the 1s level's depth is set against its mean over eight O, or two atoms of that metal, drawn at random from the perfect cell, and the difference is added to the initial-state shift. A defect's cell is aligned with the perfect one on the levels of the half of the atoms that lie furthest from the defect. The atoms described are any hydroxyl's O, the nearest metal to any H on metal and, where electrons are trapped, the nearby metal or pair of metals whose spheres gain most s electrons in r²SCAN. Beside an H, those must also match the metals that hold the electrons in our DFT code. If that leaves no O or no metal, the most changed one is added, which is that within 4 Å whose 1s level the defect moves most, up or down. In, Ga and Zn count as bonded to O within 2.65, 2.35 and 2.5 Å, and to H within 2.45, 2.2 and 2.25, and H to O within 1.3. Sites with no such form, which can be most of them, give no value. Two sites that lead to one form count once, and a quantity is over those that have it in all its methods.", "film's_making": "The film is modelled by 7 cubic, periodic and stoichiometric cells of 174 atoms, with no surface and no hydrogen of their own. A learned potential cooled each from a melt, at 10 K/ps from 1,900 to 700 K, at no pressure. 1 more of this film's cells was dropped for beginning to crystallise. r²SCAN relaxed the cells to zero pressure, though a cube keeps a shear stress of about 1 GPa, and aged them: it put a vacancy (neutral, and +2) or a proton at each O, or a hydride beside each metal atom, relaxed, undid that and relaxed again, and kept any form that was over 0.04 eV lower with no O–O or metal–metal bond. A wider search can still find lower ones. A sputtered or ALD film isn't made so, and its structure may differ.", "known_errors": "An initial-state shift can have the wrong sign beside a defect: in our first 450 or so defects, r²SCAN's hole added 0.4 to 1.0 eV at a hydroxyl, and took 0.3 to 1.0 eV from a metal with trapped electrons, 0.2 ± 0.1 from a hydride's metal and 0.1 ± 0.2 from an O beside a vacancy. Beside a charged defect that was alone, with no free carriers, the shifts would be roughly 0.2 eV higher for each positive charge and lower for each negative one, which can be 100% of them, and that isn't added. The few drawn atoms leave the zero of the shifts with a hole unsure by about 0.04 eV, or 8% of a shift of 0.5 eV. In five defects' cells, a cutoff of 600 eV or four k-points moved r²SCAN's shifts by at most 0.01 eV, or 2% of their mean size. Between gases, such shifts were within about 5% of those of PySCF with all electrons, though each metal had only two or three gases. No larger cell was tried, and no second code has repeated a film.", "lab_check": "Against hydroxyls' measured O 1s shifts in eight crystalline hydroxides and oxyhydroxides, r²SCAN's were 14% (0.16 eV) off on average, mostly too small, which passes our bar of 25%. LAK's and HSE06's were 12% off. In amorphous InGaZnO₄, ZnGa₂O₄ and ZnAl₂O₄, seven separations of O 1s from a metal's line, less the same in that metal's own oxide, were 92% (0.23 eV) off in r²SCAN, which misses that bar, though the sources themselves scatter by 0.1 to 0.3 eV. The shifts of metal–metal bonds in GaSe and InSe had the right sign and were 33% too small, but are too few for a test. No shift at a vacancy or a hydride was checked.", "summary_of": "XPS shifts", "density_g/cm³": 6.37, "cells": 7, "the In 3d shift of the nearest metal to an H on metal at charge +2, with the hole, in eV": {"values": 6, "how_many_of_those_are_of_a_form_that": {"leaves a lasting rearrangement of the film": 1, "relaxes to another structure in HSE06": 1}, "mean": {"r²SCAN": 0.21, "LAK": 0.21, "HSE06": 0.23}, "standard_deviation": {"r²SCAN": 0.18, "LAK": 0.19, "HSE06": 0.19}, "least": {"r²SCAN": -0.02, "LAK": -0.02, "HSE06": -0.03}, "most": {"r²SCAN": 0.45, "LAK": 0.47, "HSE06": 0.48}, "mean_by_the_atom's_neighbours,_or_for_a_hydroxyl's_H_by_its_O's": {"4 O and 1 H (3 values)": {"r²SCAN": 0.3, "LAK": 0.29, "HSE06": 0.32}, "5 O and 1 H (3 values)": {"r²SCAN": 0.13, "LAK": 0.12, "HSE06": 0.14}}}, "the In 3d shift of the nearest metal to an H on metal at charge 0, with the hole, in eV": {"values": 10, "how_many_of_those_are_of_a_form_that": {"leaves a lasting rearrangement of the film": 4}, "mean": {"r²SCAN": 0.0, "LAK": 0.0, "HSE06": 0.0}, "standard_deviation": {"r²SCAN": 0.25, "LAK": 0.26, "HSE06": 0.26}, "least": {"r²SCAN": -0.54, "LAK": -0.55, "HSE06": -0.58}, "most": {"r²SCAN": 0.32, "LAK": 0.35, "HSE06": 0.34}, "mean_by_the_atom's_neighbours,_or_for_a_hydroxyl's_H_by_its_O's": {"4 O and 1 H (4 values)": {"r²SCAN": 0.11, "LAK": 0.11, "HSE06": 0.13}, "5 O and 1 H (5 values)": {"r²SCAN": -0.08, "LAK": -0.08, "HSE06": -0.09}}}, "the O 1s shift of a hydroxyl's O at charge +2, with the hole, in eV": {"values": 7, "how_many_of_those_are_of_a_form_that": {"leaves a lasting rearrangement of the film": 1, "relaxes to another structure in HSE06": 1}, "mean": {"r²SCAN": 1.63, "LAK": 1.77, "HSE06": 1.65}, "standard_deviation": {"r²SCAN": 0.33, "LAK": 0.34, "HSE06": 0.34}, "least": {"r²SCAN": 1.24, "LAK": 1.38, "HSE06": 1.24}, "most": {"r²SCAN": 2.02, "LAK": 2.18, "HSE06": 2.05}}, "the O 1s shift of the most changed O within 4 Å at charge 0, with the hole, in eV": {"values": 7, "how_many_of_those_are_of_a_form_that": {"leaves a lasting rearrangement of the film": 2}, "mean": {"r²SCAN": 0.15, "LAK": 0.15, "HSE06": 0.14}, "standard_deviation": {"r²SCAN": 0.32, "LAK": 0.31, "HSE06": 0.33}, "least": {"r²SCAN": -0.2, "LAK": -0.18, "HSE06": -0.21}, "most": {"r²SCAN": 0.76, "LAK": 0.76, "HSE06": 0.78}}, "the change from the perfect film in the mean initial-state shift of the O other than a hydroxyl's within 4 Å of the defect at charge +2, in eV": {"values": 7, "how_many_of_those_are_of_a_form_that": {"leaves a lasting rearrangement of the film": 1, "relaxes to another structure in HSE06": 1}, "mean": {"r²SCAN": 0.19}, "standard_deviation": {"r²SCAN": 0.06}, "least": {"r²SCAN": 0.09}, "most": {"r²SCAN": 0.24}}, "the change from the perfect film in the mean initial-state shift of the O within 4 Å of the defect at charge 0, in eV": {"values": 7, "how_many_of_those_are_of_a_form_that": {"leaves a lasting rearrangement of the film": 2}, "mean": {"r²SCAN": -0.01}, "standard_deviation": {"r²SCAN": 0.06}, "least": {"r²SCAN": -0.11}, "most": {"r²SCAN": 0.05}}, "the change from the perfect film in the number of the cell's O other than a hydroxyl's with an initial-state shift of over +0.8 eV at charge +2": {"values": 7, "how_many_of_those_are_of_a_form_that": {"leaves a lasting rearrangement of the film": 1, "relaxes to another structure in HSE06": 1}, "mean": {"r²SCAN": 0.57}, "standard_deviation": {"r²SCAN": 0.79}, "least": {"r²SCAN": 0.0}, "most": {"r²SCAN": 2.0}}, "the change from the perfect film in the number of the cell's O with an initial-state shift of over +0.8 eV at charge 0": {"values": 7, "how_many_of_those_are_of_a_form_that": {"leaves a lasting rearrangement of the film": 2}, "mean": {"r²SCAN": 0.14}, "standard_deviation": {"r²SCAN": 0.38}, "least": {"r²SCAN": 0.0}, "most": {"r²SCAN": 1.0}}}